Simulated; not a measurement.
{"material": "Ta(110) on LiF(001) (rock salt structure)", "family": "metal films on oxides and halides", "design": {"metal": "Ta(110)", "substrate": "LiF(001)"}, "interface": "Ta(110) on LiF(001) (rock salt structure)", "metal_structure": "bcc", "model": "A clean film on a clean face, at 0 K. It is strained to a common cell with at least six of its atoms to a layer, and never to a smaller one or a multiple of that, even where the two lattices match, so it usually meets the face at many different sites. The work of adhesion is the work to part them, or twice the metal's surface energy if that is less. The contact angle follows from it by the Young–Dupré equation.", "method": "r²SCAN+rVV10 with PAW at 450 eV, in the DFT code. The learned potential PET-MAD searched for the face's reconstruction and the film's placing, and DFT relaxed the lowest that it found, with the ceramic's lower half held and the film's outer layers rigid. There is no dipole correction. Each material's crystal and surface energy, and an insulator's band edges, were calculated once beforehand, and aren't among this design's timed runs.", "check_against_measurements": {"summary": "The work of adhesion was compared with published wetting, mostly read at second hand (Harding 1970, Ogino 1973, Li 1992, Gladkikh 2015, and others). Nearly all is of liquid drops, whose works were divided by 0.78, the median ratio of the liquids' measured tensions to the calculated surface energies. On 46 pairs, changes were 0.73 J/m² off, against 0.84 for predicting none, but changes of substrate alone were no better than predicting none, and Fe, Co and Ni on silica came out about 1 J/m² too low. So the least change is supported only for a change of metal. A single contact angle, fitted to all pairs, does better, at 0.60. Pairs that reacted in the laboratory were left out, though some are allowed here, such as Ti on MgO. The angle was not scored, and the height and the barrier are unchecked. Three pairs that were found later, on Y₂O₃ and BaTiO₃, were missed by 0.4 to 0.6 J/m², and leave those figures nearly as they are. Only 16 of the listed crystals were compared, so the rest are unchecked, as are films of Sb, Bi and compounds.", "properties": {"work of adhesion": {"bar": "missed, with an error in a change of 0.73 J/m² where at most 0.45 was allowed, and 73% of signs right where 80% were needed", "least_change_taken_as_resolved": "0.8 J/m²"}}, "failed": {"a work of adhesion's change between two substrates": "an error in a change of 0.68 J/m², against a bar of 0.45 and 0.60 for predicting no change"}}, "work_of_adhesion_J_per_m2": 0.31, "work_to_part_J_per_m2": 0.31, "work_to_part_before_sides_relax_J_per_m2": 0.94, "work_to_part_by_PET_MAD_J_per_m2": 0.39, "given_back_as_sides_relax_J_per_m2": {"film": 0.24, "ceramic": 0.39}, "contact_angle_degrees": 153, "metal_surface_energy_J_per_m2": 2.86, "ceramic_surface_energy_mean_of_both_faces_J_per_m2": 0.54, "first_layer_above_highest_ceramic_atom_angstrom": 2.44, "first_layer_to_nearest_ceramic_atom": {"Ta–F": {"least_angstrom": 2.25, "mean_angstrom": 2.97, "film_atoms": 10, "film_atoms_near_the_least": 4, "near_means_within_angstrom": 0.35}, "Ta–Li": {"least_angstrom": 3.13, "mean_angstrom": 3.2, "film_atoms": 10, "film_atoms_near_the_least": 10, "near_means_within_angstrom": 0.35}}, "in_the_top_angstrom_of_a_cell_of_the_bare_face": "1 F and 1 Li", "area_angstrom2": 78.9, "film_principal_strains": [0.0309, -0.0029], "angle_as_laid_between_film_shortest_in_plane_bond_and_face_shortest_repeat_degrees": 11.3, "k_mesh": [5, 2, 1], "electron_barrier_with_HSE06_edges_eV": 4.87, "ceramic_HSE06_gap_on_its_mesh_eV": 11.8, "barrier_range_over_the_middle_atoms_eV": 0.46, "barrier_definition": "The bulk's HSE06 conduction edge, lined up on the electrostatic potential at the slab's middle atoms, less the slab's r²SCAN+rVV10 Fermi level. The range is the span of those atoms' line-ups. That span is between single sites of a thin, relaxed slab, and isn't the mean's error. In 173 test designs the innermost atoms alone moved the mean by at most about 0.25 eV.", "bulk_HSE06_and_r2SCAN_edges_seconds_on_16_CPUs": 9, "structure_relaxed_by_PET_MAD": {"cell_angstrom": [[-5.619, 0.0, 0.0], [-2.81, -14.048, 0.0], [0.0, 0.0, 28.935]], "elements": ["F", "F", "F", "F", "F", "F", "F", "F", "F", "F", "Li", "Li", "Li", "Li", "Li", "Li", "Li", "Li", "Li", "Li", "F", "F", "F", "F", "F", "F", "F", "F", "F", "F", "Li", "Li", "Li", "Li", "Li", "Li", "Li", "Li", "Li", "Li", "F", "F", "F", "F", "F", "F", "F", "F", "F", "F", "Li", "Li", "Li", "Li", "Li", "Li", "Li", "Li", "Li", "Li", "F", "F", "F", "F", "F", "F", "F", "F", "F", "F", "Li", "Li", "Li", "Li", "Li", "Li", "Li", "Li", "Li", "Li", "F", "F", "F", "F", "F", "F", "F", "F", "F", "F", "Li", "Li", "Li", "Li", "Li", "Li", "Li", "Li", "Li", "Li", "Ta", "Ta", "Ta", "Ta", "Ta", "Ta", "Ta", "Ta", "Ta", "Ta", "Ta", "Ta", "Ta", "Ta", "Ta", "Ta", "Ta", "Ta", "Ta", "Ta", "Ta", "Ta", "Ta", "Ta", "Ta", "Ta", "Ta", "Ta", "Ta", "Ta", "Ta", "Ta", "Ta", "Ta", "Ta", "Ta", "Ta", "Ta", "Ta", "Ta"], "positions_angstrom": [[-4.215, -9.831, 5.5], [-4.215, -7.022, 5.5], [-4.215, -4.212, 5.5], [-4.215, -1.403, 5.5], [-7.024, -9.831, 5.5], [-1.405, -7.022, 5.5], [-1.405, -4.212, 5.5], [-1.405, -1.403, 5.5], [-4.215, -12.641, 5.5], [-7.024, -12.641, 5.5], [-5.619, -11.235, 5.559], [-5.619, -8.426, 5.559], [-5.619, -5.616, 5.559], [-5.619, -2.807, 5.559], [-2.809, -11.235, 5.559], [-2.809, -8.426, 5.559], [-2.809, -5.616, 5.559], [-2.809, -2.807, 5.559], [-5.619, -14.045, 5.559], [-2.809, -14.045, 5.559], [-5.619, -11.236, 7.512], [-5.619, -8.426, 7.512], [-5.619, -5.617, 7.512], [-5.619, -2.808, 7.512], [-2.809, -11.236, 7.512], [-2.809, -8.426, 7.512], [-2.809, -5.617, 7.512], [-2.809, -2.808, 7.512], [-5.619, -14.046, 7.512], [-2.809, -14.046, 7.512], [-4.214, -9.831, 7.5], [-4.214, -7.022, 7.5], [-4.214, -4.212, 7.5], [-4.214, -1.403, 7.5], [-7.023, -9.831, 7.5], [-7.023, -7.022, 7.5], [-1.404, -4.212, 7.5], [-1.404, -1.403, 7.5], [-4.214, -12.641, 7.5], [-7.023, -12.641, 7.5], [-4.214, -9.833, 9.497], [-4.214, -7.024, 9.497], [-4.214, -4.214, 9.497], [-4.214, -1.405, 9.497], [-7.024, -9.833, 9.497], [-1.405, -7.024, 9.497], [-1.405, -4.214, 9.497], [-1.405, -1.405, 9.497], [-4.214, -12.643, 9.497], [-7.024, -12.643, 9.497], [-5.619, -11.238, 9.497], [-5.619, -8.428, 9.497], [-5.619, -5.619, 9.497], [-5.619, -2.81, 9.497], [-2.81, -11.238, 9.497], [-2.81, -8.428, 9.497], [-2.81, -5.619, 9.497], [-2.81, -2.81, 9.497], [-2.81, 0.0, 9.497], [0.0, 0.0, 9.497], [-5.653, -11.251, 11.623], [-5.615, -8.487, 11.557], [-5.574, -5.58, 11.538], [-5.606, -2.818, 11.637], [-2.947, -11.252, 11.606], [-2.852, -8.445, 11.494], [-2.734, -5.58, 11.514], [-2.699, -2.778, 11.598], [-2.781, 0.016, 11.622], [-0.062, -0.016, 11.614], [-4.258, -9.834, 11.353], [-4.205, -7.038, 11.433], [-4.148, -4.206, 11.486], [-4.211, -1.394, 11.512], [-7.096, -9.818, 11.465], [-1.373, -7.017, 11.432], [-1.339, -4.213, 11.353], [-1.372, -1.405, 11.383], [-4.256, -12.65, 11.386], [-7.108, -12.634, 11.502], [-4.622, -10.052, 14.127], [-4.158, -7.072, 13.419], [-3.952, -4.195, 13.476], [-4.145, -1.363, 13.488], [-7.262, -9.782, 13.444], [-1.359, -6.999, 13.373], [-0.942, -4.431, 14.173], [-1.235, -1.682, 14.119], [-4.319, -12.888, 14.107], [-7.175, -12.599, 13.484], [-5.995, -11.172, 13.53], [-5.734, -8.428, 13.541], [-5.447, -5.751, 13.46], [-5.358, -2.889, 13.678], [-2.958, -11.194, 13.688], [-2.725, -8.254, 13.43], [-2.748, -5.672, 13.433], [-2.796, -2.709, 13.553], [-3.011, 0.121, 13.577], [0.022, -0.041, 13.708], [-7.97, -8.905, 16.634], [-5.596, -7.373, 16.682], [-8.661, -6.098, 16.668], [-7.362, -11.694, 16.613], [-10.511, -10.14, 16.293], [-9.618, -15.803, 16.305], [-6.933, -14.525, 16.608], [-10.039, -12.961, 16.306], [-9.133, -18.606, 16.294], [-12.118, -17.352, 16.636], [-9.612, -8.147, 18.762], [-7.131, -6.728, 18.786], [-4.621, -5.304, 18.732], [-9.046, -10.95, 18.715], [-6.514, -9.563, 18.752], [-11.063, -15.168, 18.737], [-8.512, -13.739, 18.709], [-5.961, -12.374, 18.746], [-10.524, -17.961, 18.744], [-7.998, -16.536, 18.724], [-8.103, -8.84, 21.105], [-5.574, -7.436, 21.105], [-8.665, -6.031, 21.105], [-7.541, -11.65, 21.105], [-10.632, -10.245, 21.105], [-9.508, -15.864, 21.105], [-6.979, -14.459, 21.105], [-10.07, -13.055, 21.105], [-8.946, -18.674, 21.105], [-12.036, -17.269, 21.105], [-9.648, -8.138, 23.435], [-7.12, -6.733, 23.435], [-4.591, -5.328, 23.435], [-9.086, -10.948, 23.435], [-6.558, -9.543, 23.435], [-11.053, -15.162, 23.435], [-8.524, -13.757, 23.435], [-5.996, -12.352, 23.435], [-10.491, -17.971, 23.435], [-7.962, -16.566, 23.435]]}, "structure_relaxed_by_DFT": {"cell_angstrom": [[-5.619, 0.0, 0.0], [-2.81, -14.048, 0.0], [0.0, 0.0, 28.935]], "elements": ["F", "F", "F", "F", "F", "F", "F", "F", "F", "F", "Li", "Li", "Li", "Li", "Li", "Li", "Li", "Li", "Li", "Li", "F", "F", "F", "F", "F", "F", "F", "F", "F", "F", "Li", "Li", "Li", "Li", "Li", "Li", "Li", "Li", "Li", "Li", "F", "F", "F", "F", "F", "F", "F", "F", "F", "F", "Li", "Li", "Li", "Li", "Li", "Li", "Li", "Li", "Li", "Li", "F", "F", "F", "F", "F", "F", "F", "F", "F", "F", "Li", "Li", "Li", "Li", "Li", "Li", "Li", "Li", "Li", "Li", "F", "F", "F", "F", "F", "F", "F", "F", "F", "F", "Li", "Li", "Li", "Li", "Li", "Li", "Li", "Li", "Li", "Li", "Ta", "Ta", "Ta", "Ta", "Ta", "Ta", "Ta", "Ta", "Ta", "Ta", "Ta", "Ta", "Ta", "Ta", "Ta", "Ta", "Ta", "Ta", "Ta", "Ta", "Ta", "Ta", "Ta", "Ta", "Ta", "Ta", "Ta", "Ta", "Ta", "Ta", "Ta", "Ta", "Ta", "Ta", "Ta", "Ta", "Ta", "Ta", "Ta", "Ta"], "positions_angstrom": [[-4.215, -9.831, 5.5], [-4.215, -7.022, 5.5], [-4.215, -4.212, 5.5], [-4.215, -1.403, 5.5], [-7.024, -9.831, 5.5], [-1.405, -7.022, 5.5], [-1.405, -4.212, 5.5], [-1.405, -1.403, 5.5], [-4.215, -12.641, 5.5], [-7.024, -12.641, 5.5], [-5.619, -11.235, 5.559], [-5.619, -8.426, 5.559], [-5.619, -5.616, 5.559], [-5.619, -2.807, 5.559], [-2.809, -11.235, 5.559], [-2.809, -8.426, 5.559], [-2.809, -5.616, 5.559], [-2.809, -2.807, 5.559], [-5.619, -14.045, 5.559], [-2.809, -14.045, 5.559], [-5.619, -11.236, 7.512], [-5.619, -8.426, 7.512], [-5.619, -5.617, 7.512], [-5.619, -2.808, 7.512], [-2.809, -11.236, 7.512], [-2.809, -8.426, 7.512], [-2.809, -5.617, 7.512], [-2.809, -2.808, 7.512], [-5.619, -14.046, 7.512], [-2.809, -14.046, 7.512], [-4.214, -9.831, 7.5], [-4.214, -7.022, 7.5], [-4.214, -4.212, 7.5], [-4.214, -1.403, 7.5], [-7.023, -9.831, 7.5], [-7.023, -7.022, 7.5], [-1.404, -4.212, 7.5], [-1.404, -1.403, 7.5], [-4.214, -12.641, 7.5], [-7.023, -12.641, 7.5], [-4.214, -9.833, 9.497], [-4.214, -7.024, 9.497], [-4.214, -4.214, 9.497], [-4.214, -1.405, 9.497], [-7.024, -9.833, 9.497], [-1.405, -7.024, 9.497], [-1.405, -4.214, 9.497], [-1.405, -1.405, 9.497], [-4.214, -12.643, 9.497], [-7.024, -12.643, 9.497], [-5.619, -11.238, 9.497], [-5.619, -8.428, 9.497], [-5.619, -5.619, 9.497], [-5.619, -2.81, 9.497], [-2.81, -11.238, 9.497], [-2.81, -8.428, 9.497], [-2.81, -5.619, 9.497], [-2.81, -2.81, 9.497], [-2.81, 0.0, 9.497], [0.0, 0.0, 9.497], [-5.636, -11.267, 11.568], [-5.615, -8.495, 11.486], [-5.584, -5.589, 11.481], [-5.609, -2.818, 11.546], [-2.919, -11.265, 11.516], [-2.85, -8.463, 11.45], [-2.741, -5.588, 11.479], [-2.707, -2.797, 11.548], [-2.776, -0.005, 11.562], [-0.053, -0.025, 11.532], [-4.249, -9.848, 11.402], [-4.204, -7.048, 11.465], [-4.154, -4.224, 11.5], [-4.195, -1.41, 11.528], [-7.082, -9.839, 11.497], [-1.379, -7.035, 11.462], [-1.348, -4.228, 11.402], [-1.376, -1.418, 11.438], [-4.246, -12.658, 11.442], [-7.088, -12.644, 11.523], [-4.551, -10.035, 14.057], [-4.173, -7.093, 13.359], [-4.003, -4.212, 13.431], [-4.15, -1.401, 13.452], [-7.242, -9.829, 13.399], [-1.356, -7.022, 13.326], [-1.044, -4.349, 14.048], [-1.248, -1.603, 14.006], [-4.313, -12.828, 14.004], [-7.162, -12.646, 13.44], [-5.937, -11.236, 13.601], [-5.705, -8.451, 13.564], [-5.458, -5.745, 13.514], [-5.391, -2.883, 13.639], [-2.953, -11.219, 13.716], [-2.748, -8.299, 13.498], [-2.738, -5.675, 13.507], [-2.769, -2.781, 13.638], [-2.969, 0.045, 13.631], [0.028, -0.05, 13.69], [-7.93, -8.876, 16.617], [-5.599, -7.304, 16.632], [-8.681, -6.1, 16.642], [-7.407, -11.668, 16.624], [-10.526, -10.111, 16.339], [-9.644, -15.754, 16.3], [-6.956, -14.488, 16.61], [-10.049, -12.95, 16.301], [-9.215, -18.562, 16.273], [-12.16, -17.345, 16.625], [-9.611, -8.115, 18.747], [-7.129, -6.67, 18.779], [-4.636, -5.26, 18.719], [-9.062, -10.918, 18.704], [-6.503, -9.513, 18.752], [-11.05, -15.119, 18.725], [-8.533, -13.705, 18.7], [-5.944, -12.323, 18.73], [-10.521, -17.901, 18.729], [-8.028, -16.497, 18.699], [-8.101, -8.798, 21.01], [-5.572, -7.393, 21.01], [-8.663, -5.989, 21.01], [-7.539, -11.608, 21.01], [-10.629, -10.203, 21.01], [-9.506, -15.822, 21.01], [-6.977, -14.417, 21.01], [-10.068, -13.012, 21.01], [-8.944, -18.631, 21.01], [-12.034, -17.227, 21.01], [-9.646, -8.096, 23.34], [-7.118, -6.691, 23.34], [-4.589, -5.286, 23.34], [-9.084, -10.905, 23.34], [-6.556, -9.5, 23.34], [-11.051, -15.12, 23.34], [-8.522, -13.715, 23.34], [-5.994, -12.31, 23.34], [-10.489, -17.929, 23.34], [-7.96, -16.524, 23.34]]}, "notes_on_the_results": {"warnings": ["The ceramic's top, from which the height is taken, is at its highest F, and 0.57 Å above the bare face's. Of the atoms in its outer 1 Å, 4 of 10 F have risen by 0.52 to 0.57 Å, 7 of 10 Li have risen by 0.14 to 0.29 Å and 2 of 10 F have sunk by 0.13 to 0.16 Å. The rest have kept their heights within 0.1 Å."]}, "run_times": ["search of a film's placings with PET-MAD (140 atoms): 191 s on 16 vCPUs (AMD EPYC).", "r²SCAN+rVV10 relaxation of a slab, 5 runs (40 to 140 atoms): 37 to 531 s each on 16 vCPUs (AMD EPYC, Intel Xeon).", "r²SCAN+rVV10 levels of a slab (140 atoms): 80 s on 16 vCPUs (Intel Xeon)."]}